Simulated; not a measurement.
{"material": "amorphous Sn₁₃Se₈₇", "family": "infrared chalcogenide glasses", "design": {"base": "Se", "second": "Sn", "second_percent": 13, "third": null, "third_percent": 0, "fourth": null, "fourth_percent": 0}, "nominal_atomic_percent": {"Se": 87.0, "Sn": 13.0}, "method": "One cell of this glass, which learned potentials quenched from the melt and DFT then relaxed. One cell's values scatter about the glass's. The melts were cooled under a load, which was chosen to bring six trial glasses near their measured densities. So fast a quench leaves more disorder than a real glass has, and the composition may really crystallise or unmix. VASP then calculated the cells in r²SCAN+rVV10 at one k-point, without spin. A cell counts as relaxed if no force is over 0.15 eV/Å. A learned potential proposes how the ions follow a strain or a field, and directions in which it slides are pinned. That can leave one cell's modulus a fifth too high. The moduli are Voigt's averages, an upper bound. Neighbours are counted within 0.4 Å of the sum of their covalent radii but not across four-membered rings, and their means are over the atoms. The mean bond length averages each kind of bond's median. The formation energy is from the elements' crystals and molecules, whose runs had their own cutoff and k-meshes, with no correction. The electrons' responses are plain r²SCAN's. The spectrum is of independent electrons on a finer mesh, with the empty bands raised by HSE06's shift. Tauc's line is fitted where α is 100,000 to 400,000 per cm. The index is at 1550 nm, from that spectrum alone. The index leaves out the defects' absorption, below the Tauc gap or under 0.25 eV in r²SCAN. A nearly gapless cell's index can be a fifth from the others'.", "check_against_measurements": {"summary": "Against measurements on chalcogenide films and glasses, this method's mean error, and its root-mean-square error in a change, were: density 3% low and 4% (32 cases, and 1 with no value); Young's modulus 14% low and 20% (32 cases); index 7% high and 11% (18 cases); dielectric constant κ 4% high and 24% (8 cases, and 2 with no value); Tauc gap 22% low and 29% (27 cases). Over amorphous materials of all sorts, they were 1% high and 2% for 50 bond lengths, and 1% high and 13% for 53 coordination numbers. Between like materials the Tauc gap did no better than predicting no change. There were too few cases to judge dielectric constant κ. No formation energy or thermal conductivity was compared.", "properties": {"density": {"bar": "met", "least_change_taken_as_resolved": "10%"}, "Young's modulus": {"bar": "missed, with an error in a change of 20%, against a bar of 13% and 44% for predicting no change", "least_change_taken_as_resolved": "22%"}, "refractive index": {"bar": "missed, with an error in a change of 11%, against a bar of 3.5% and 22% for predicting no change", "least_change_taken_as_resolved": "13%"}, "mean bond length": {"bar": "missed, with an error in a change of 2.7% among films, against a bar of 2% and 22% for predicting no change", "least_change_taken_as_resolved": "4%"}, "mean coordination number": {"bar": "missed, with an error in a change of 13% (15% among films), against a bar of 10% and 69% for predicting no change", "least_change_taken_as_resolved": "17%"}}, "failed": {"Tauc gap, between like materials": "an error in a change of 29%, against a bar of 9% and 24% for predicting no change"}}, "atoms_in_the_cell": {"Se": 87, "Sn": 13}, "density_g_per_cm3": 4.549, "youngs_modulus_gpa": 15.644, "mean_coordination": 2.26, "mean_bond_length_angstrom": 2.461, "formation_energy_ev_per_atom": -0.057, "bulk_modulus_gpa": 12.694, "shear_modulus_gpa": 6.042, "failures": [], "structure_from_the_learned_potential": {"cubic_cell_side_angstrom": 14.577, "positions_angstrom": {"Se": [[13.734, 13.021, 3.322], [10.981, 6.441, 10.636], [4.908, 9.528, 5.625], [0.619, 7.131, 13.868], [10.716, 6.042, 4.53], [8.512, 3.792, 14.017], [10.065, 8.193, 9.403], [2.396, 4.408, 5.994], [4.795, 10.813, 2.262], [13.067, 8.41, 6.952], [6.3, 7.031, 0.72], [4.995, 3.655, 3.685], [0.507, 6.718, 3.195], [4.826, 10.488, 13.089], [3.722, 3.362, 1.721], [3.669, 7.801, 11.156], [10.761, 14.05, 6.223], [7.817, 0.152, 1.313], [4.39, 13.797, 4.895], [3.947, 6.771, 1.053], [8.89, 5.864, 7.697], [1.391, 10.024, 5.073], [11.436, 8.508, 14.367], [3.063, 3.942, 12.7], [6.174, 14.159, 12.388], [14.519, 13.782, 12.647], [8.857, 10.185, 1.905], [13.71, 6.278, 7.746], [12.042, 6.416, 0.594], [12.408, 9.587, 3.393], [10.978, 2.682, 7.989], [10.2, 0.417, 4.136], [7.292, 1.191, 6.604], [14.516, 1.084, 5.781], [13.724, 2.694, 13.853], [8.181, 12.374, 8.698], [7.226, 5.972, 11.513], [8.919, 6.473, 3.04], [8.035, 4.274, 6.302], [3.791, 1.059, 1.314], [0.241, 3.944, 0.855], [7.361, 3.022, 10.012], [7.458, 10.319, 7.825], [5.502, 11.86, 0.27], [10.902, 12.662, 11.216], [6.184, 3.642, 13.779], [9.53, 10.72, 5.453], [11.086, 3.084, 2.194], [6.405, 13.629, 6.092], [13.001, 4.717, 6.15], [11.391, 10.606, 12.242], [3.561, 3.86, 10.411], [11.548, 11.969, 5.533], [5.992, 9.457, 9.478], [1.456, 13.619, 2.899], [14.066, 6.752, 11.863], [12.749, 1.725, 9.126], [1.806, 12.445, 0.936], [5.263, 6.304, 7.563], [12.819, 12.748, 1.216], [8.911, 7.918, 14.21], [2.597, 11.094, 12.583], [8.146, 9.701, 12.947], [0.434, 13.781, 10.335], [13.758, 10.426, 12.209], [9.049, 13.587, 14.258], [0.444, 9.691, 7.203], [10.528, 12.192, 8.965], [7.509, 0.955, 9.024], [1.474, 10.204, 1.447], [14.478, 3.299, 9.401], [11.045, 3.575, 11.96], [0.101, 2.57, 2.841], [5.689, 4.108, 6.912], [0.925, 1.042, 13.605], [7.009, 2.559, 3.222], [3.522, 11.707, 8.485], [14.373, 8.777, 10.69], [0.331, 13.516, 6.66], [3.348, 1.224, 8.264], [8.423, 11.708, 3.658], [4.287, 0.332, 11.205], [11.291, 1.254, 11.861], [6.516, 8.058, 4.779], [2.963, 8.345, 4.842], [10.943, 2.675, 4.473], [10.958, 0.373, 14.039]], "Sn": [[9.721, 4.249, 9.705], [13.415, 10.179, 1.059], [3.008, 6.49, 13.243], [7.889, 8.339, 10.773], [5.935, 1.148, 14.434], [8.722, 4.108, 1.977], [0.377, 4.541, 4.463], [12.527, 7.116, 3.05], [1.351, 2.541, 7.399], [2.812, 12.844, 10.699], [2.897, 13.646, 6.963], [5.081, 5.92, 10.102], [6.627, 9.03, 2.366]]}}, "structure_relaxed_by_dft": {"cubic_cell_side_angstrom": 14.536, "positions_angstrom": {"Se": [[13.344, 12.997, 2.905], [11.099, 6.353, 10.528], [4.906, 9.611, 5.79], [0.666, 7.007, 13.85], [10.691, 6.093, 4.638], [8.553, 3.854, 14.126], [10.171, 8.214, 9.414], [2.333, 4.422, 5.997], [4.627, 10.733, 2.203], [13.034, 8.585, 6.942], [6.313, 6.934, 0.932], [4.922, 3.533, 3.731], [0.472, 6.706, 3.128], [4.801, 10.491, 13.038], [3.763, 3.302, 1.689], [3.825, 7.71, 11.201], [10.74, 13.972, 6.233], [7.89, 0.165, 1.344], [4.315, 13.745, 4.826], [3.96, 6.808, 1.131], [8.832, 5.93, 7.571], [1.418, 10.204, 5.063], [11.705, 8.04, 13.912], [3.106, 3.885, 12.716], [6.268, 14.134, 12.376], [14.377, 13.749, 12.552], [8.722, 10.389, 1.886], [13.695, 6.469, 7.731], [11.811, 6.009, 0.57], [12.07, 9.394, 3.13], [10.842, 2.624, 7.877], [10.103, 0.445, 4.199], [7.268, 1.103, 6.613], [14.363, 1.079, 5.745], [13.611, 2.835, 13.823], [8.175, 12.384, 8.78], [7.386, 5.917, 11.571], [8.814, 6.511, 3.207], [8.069, 4.151, 6.314], [3.779, 0.992, 1.221], [0.462, 3.851, 0.828], [7.305, 3.089, 9.96], [7.552, 10.289, 7.89], [5.404, 11.877, 0.287], [10.989, 12.684, 11.265], [6.237, 3.647, 13.773], [9.446, 10.682, 5.416], [11.058, 3.16, 2.267], [6.31, 13.543, 6.093], [12.93, 4.888, 6.151], [11.456, 10.612, 12.258], [3.543, 3.874, 10.408], [11.497, 11.872, 5.516], [6.093, 9.439, 9.562], [1.209, 13.406, 2.707], [14.121, 6.586, 11.818], [12.637, 1.719, 9.063], [1.63, 12.211, 0.776], [5.253, 6.218, 7.587], [12.608, 12.537, 0.769], [9.268, 8.055, 14.276], [2.608, 11.061, 12.394], [8.295, 9.691, 12.959], [0.443, 13.788, 10.258], [13.821, 10.297, 12.208], [9.086, 13.64, 14.148], [0.443, 9.884, 7.196], [10.515, 12.277, 9.013], [7.436, 0.978, 9.028], [1.358, 9.938, 1.311], [14.359, 3.302, 9.353], [10.871, 3.614, 11.874], [0.172, 2.537, 2.826], [5.682, 4.049, 6.903], [0.739, 1.03, 13.623], [6.999, 2.514, 3.343], [3.502, 11.699, 8.45], [14.407, 8.628, 10.674], [0.218, 13.449, 6.593], [3.253, 1.18, 8.211], [8.288, 11.812, 3.722], [4.345, 0.394, 11.229], [11.452, 1.334, 11.886], [6.505, 8.18, 4.875], [2.978, 8.507, 4.843], [10.963, 2.664, 4.564], [10.934, 0.596, 14.086]], "Sn": [[9.654, 4.306, 9.557], [13.291, 10.021, 0.98], [3.097, 6.422, 13.257], [8.009, 8.277, 10.789], [5.994, 1.147, 14.436], [8.654, 4.14, 2.138], [0.333, 4.529, 4.44], [12.44, 6.918, 2.946], [1.267, 2.513, 7.352], [2.844, 12.927, 10.627], [2.793, 13.576, 6.866], [5.227, 5.802, 10.132], [6.578, 9.073, 2.427]]}}, "run_times": ["melt and quench on a learned NEP in LAMMPS, and an anneal on PET-MAD-S 1.6, 6 runs (100 atoms): 993 to 1,337 s each on 4 vCPUs (AMD EPYC, Intel Xeon).", "r²SCAN+rVV10 relaxation in VASP, 6 runs (100 atoms): 305 to 1,516 s each on 16 vCPUs (AMD EPYC, Intel Xeon).", "r²SCAN response to a field in VASP, with no result: 118 s on 16 vCPUs (AMD EPYC).", "r²SCAN+rVV10 elastic constants in VASP, 6 runs (100 atoms): 711 to 1,106 s each on 16 vCPUs (AMD EPYC, Intel Xeon).", "HSE06 levels in VASP, 4 runs (100 atoms): 170 to 297 s each on 16 vCPUs (AMD EPYC, Intel Xeon).", "r²SCAN optical spectrum in VASP, 4 runs (100 atoms): 382 to 785 s each on 16 vCPUs (AMD EPYC).", "r²SCAN response to a field in VASP, 3 runs (100 atoms): 1,708 to 2,607 s each on 16 vCPUs (AMD EPYC).", "r²SCAN+rVV10 force constants in VASP, 3 runs (100 atoms): 370 to 647 s each on 16 vCPUs (AMD EPYC)."]}